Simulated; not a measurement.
{"formula": "Sr2Ag2SeSF2", "space_group": "P4mm", "property": "band gap under pressure", "method": {"name": "r²SCAN, from cells of slightly less and more volume with the shape and atoms relaxed, at 0 K", "program": "dft", "known_error": "In our tests of r²SCAN on nine mostly stiff crystals without moments, the gap's dE/d ln V was on average 1.0 eV from the measured one and its dE/dP 7 meV per GPa, though a soft crystal's error per GPa can be many times that."}, "notes": ["The remaining notes are on the crystal's structure and ground state.", "r²SCAN puts Cu's and Ag's filled d levels too high, so such a compound's gap is typically 0.6 to 1.1 eV too narrow, and can close."], "values": {"gap_slope_with_pressure_meV_per_GPa": 41.6, "gap_slope_with_log_volume_eV": -2.54, "least_direct_gap_slope_with_log_volume_eV": -2.54, "hydrostatic_bulk_modulus_GPa": 61.1}, "structure": {"cell": {"a": 4.113, "c": 9.226}, "sites": [["Ag", "2c", 0.5, 0, 0], ["Sr", "1a", 0, 0, 0.3355], ["Sr", "1b", 0.5, 0.5, 0.6381], ["Se", "1a", 0, 0, 0.7975], ["S", "1b", 0.5, 0.5, 0.1881], ["F", "2c", 0.5, 0, 0.4876]], "relaxed_in": "r²SCAN", "starting_structure": "a calculated one from the Open Quantum Materials Database"}, "ground_state": {"method": "r²SCAN", "program": "dft", "energy_above_hull_meV_per_atom": 1, "band_gap_eV": 1.6, "magnetic_order": "none"}, "notes_on_the_results": {"notes": ["With 2% less and more volume (steps of 0.02 in ln V), and the shape and atoms relaxed, the pressure changes by +1.28 and −1.17 GPa, which is a bulk modulus of 61.1 GPa. Each 1% of volume changes a by 0.26% and c by 0.48%.", "The r²SCAN gap changes by +51 meV when squeezed and by −51 meV when stretched, so dE/d ln V is −2.54 eV and dE/dP is 41.6 meV per GPa.", "The gap stays direct, so the least direct gap has nearly the same slope."]}, "run_times": {"this_property": ["r²SCAN relaxation in a fixed cell, 7 runs (8 atoms, 256 k-points): from 16 s (1 step) to 36 s (4 steps) on 4 vCPUs (AMD EPYC), summing to 2.9 min.", "r²SCAN single point with band energies, 3 runs (8 atoms, 64 k-points, bands at 24 k-points): 9 to 12 s each on 4 vCPUs (AMD EPYC), summing to 32 s.", "Together these used 14 vCPU-minutes."]}}